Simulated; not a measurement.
{"material": "amorphous Mg₀.₇B₀.₃O₁.₁₅ on monolayer WS₂", "family": "amorphous insulators on monolayer channels", "design": {"channel": "WS2", "host": "Mg", "guest": "B", "share": 0.3, "nitrogen": 0}, "what": "one periodic stack of amorphous Mg₀.₇B₀.₃O₁.₁₅ and monolayer WS₂, with two interfaces", "formula": "Mg47W12B20H8O81S24", "method": "A stack is periodic, with one perfect trigonal prismatic sheet of 12 formula units between the two faces of a film of the insulator. The film was melted and quenched alone by the learned potential PET-MAD, with every mass set to 25 u, and four hydrogens on each face, which extra anions balance (two H₂O in an oxide). Restraints kept it within 21 Å, the anions apart, and each hydrogen on an anion near its face. That potential, with D3's dispersion, laid the sheet on the film and set the stack's height. Then r²SCAN+rVV10 relaxed its atoms for up to about eight steps at Γ, and r²SCAN at one other k-point lined up the sheet and the film's middle by the potentials at their atoms. The insulator's edges are medians over 6 cells of the glass alone, which PET-MAD quenched and r²SCAN relaxed. They are from PBE0 with 1/ε∞ of exact exchange, in one snapshot of PET-MAD's zero-point and 300 K vibrations. The sheet is cut from the 2H crystal, as r²SCAN+rVV10 relaxes that. Its edges are the free sheet's in HSE06, each moved as spin–orbit coupling moves r²SCAN's. The code is our DFT code, but for the crystal, the spin–orbit shifts and the glass's ε∞, which are VASP's.", "check_against_measurements": {"summary": "This method failed its check, against 20 barriers for holes by photoemission on MoS₂ and WS₂ of one or more layers. A change of insulator was 1.31 eV off (root mean square), where 0.5 was allowed and predicting no change gives 1.28. The values were 1.0 eV off, and the worst, one each of TiO₂ and ZnO, 2.5 eV. Three changes of channel on silica were 0.95 eV off, against 0.57. Six conduction edges by internal photoemission were from 0.4 eV too low to 1.4 eV too high. These figures are from before hydrogen was tethered to the anions in the melt. The channel's gap, which the barrier for electrons subtracts, is unchecked, as are the density, the permittivity and the bonds.", "properties": {}}, "caveats": ["The barriers rest on the dipoles of the film's faces, which the potential and the assumed amount of hydrogen set, and the standard errors leave that out. The potential feels no long-range field, and nothing keeps a film unpolarised. So a stack's barriers are for the film's middle, between faces whose own can differ by 2 eV. An insulator that is grown on a sheet may meet it quite differently, and its screening of the sheet's gap isn't included.", "A stack has a gap if r²SCAN gives it over 0.3 eV at its one k-point. The others are averaged in, and the mean is unsound if they are the majority.", "By our own rule, a cell is partly crystallised if its cations' strongest Bragg peak is over half a perfect crystal's. Glassy ones have 0.15 to 0.4 of it, and some lie between.", "The hybrid's gaps of these glasses can miss those of real films by about 2 eV either way. Silica's is 9.9 eV against a measured 8.9 (Afanas'ev and Stesmans, 2000).", "The quick quench leaves defects in some films, such as molecules of water, or silicon with under four anions."], "this_stack": {"electron_barrier_ev": 2.391, "hole_barrier_ev": 2.564, "r2scan_gap_at_one_k_point_ev": 1.761}, "mean_of_all_stacks": {"electron_barrier_ev": 3.022, "hole_barrier_ev": 1.932, "percent_with_a_gap": 100.0}, "partly_crystallised": false, "strongest_bragg_peak_of_the_cations": 0.171, "closest_pair_across_without_hydrogen": {"atoms": "S–O", "angstrom": 3.0}, "hydrogens_on_no_anion": 0, "quench_ps": 15.6, "structure_from_learned_potential": {"lattice_angstrom": [[10.97, 0.0, 0.0], [-5.485, 9.5, 0.0], [0.0, 0.0, 25.912]], "sites_fractional": [["W", 0.1856, 0.6692, 0.0552], ["S", 0.8515, 0.3354, 0.994], ["S", 0.8525, 0.3371, 0.1139], ["W", 0.3509, 0.0015, 0.0558], ["S", 0.0196, 0.6693, 0.9944], ["S", 0.0185, 0.669, 0.1153], ["W", 0.1844, 0.1682, 0.0555], ["S", 0.8521, 0.836, 0.9943], ["S", 0.8526, 0.8349, 0.1142], ["W", 0.3518, 0.5031, 0.0553], ["S", 0.0189, 0.1687, 0.9947], ["S", 0.0171, 0.1692, 0.1153], ["W", 0.5187, 0.8358, 0.0552], ["S", 0.1861, 0.5032, 0.9948], ["S", 0.1847, 0.5022, 0.1155], ["W", 0.5192, 0.3368, 0.0557], ["S", 0.1861, 0.003, 0.9949], ["S", 0.1839, 0.0014, 0.1158], ["W", 0.6852, 0.6683, 0.0546], ["S", 0.3516, 0.3356, 0.9955], ["S", 0.3515, 0.3363, 0.1154], ["W", 0.8525, 0.0025, 0.0549], ["S", 0.5184, 0.6696, 0.9948], ["S", 0.5196, 0.6697, 0.115], ["W", 0.6854, 0.1693, 0.0547], ["S", 0.3527, 0.8364, 0.9951], ["S", 0.3527, 0.8354, 0.1159], ["W", 0.852, 0.5032, 0.0544], ["S", 0.5164, 0.1691, 0.9962], ["S", 0.5197, 0.1693, 0.1157], ["W", 0.0193, 0.8353, 0.0546], ["S", 0.6842, 0.5015, 0.9945], ["S", 0.6865, 0.5037, 0.1154], ["W", 0.0192, 0.3362, 0.0545], ["S", 0.6854, 0.0018, 0.9949], ["S", 0.6864, 0.004, 0.1146], ["O", 0.6326, 0.1216, 0.8924], ["O", 0.3378, 0.9006, 0.8114], ["Mg", 0.1845, 0.5208, 0.6147], ["B", 0.2842, 0.8966, 0.6006], ["O", 0.7106, 0.9764, 0.3228], ["Mg", 0.7478, 0.5022, 0.3091], ["O", 0.814, 0.5523, 0.5991], ["O", 0.9254, 0.6169, 0.7758], ["Mg", 0.5229, 0.881, 0.3464], ["O", 0.9461, 0.5808, 0.349], ["Mg", 0.3423, 0.2821, 0.4279], ["O", 0.474, 0.785, 0.5253], ["Mg", 0.641, 0.3584, 0.5566], ["O", 0.9943, 0.4279, 0.2426], ["B", 0.1017, 0.028, 0.3262], ["O", 0.1235, 0.9843, 0.7507], ["O", 0.4038, 0.9531, 0.3782], ["Mg", 0.5136, 0.0533, 0.8331], ["O", 0.1712, 0.2933, 0.4343], ["O", 0.0963, 0.2688, 0.7466], ["O", 0.1916, 0.6609, 0.7243], ["Mg", 0.7302, 0.0315, 0.2538], ["B", 0.7927, 0.7359, 0.4386], ["Mg", 0.5224, 0.7048, 0.6589], ["Mg", 0.7636, 0.2029, 0.6627], ["B", 0.6759, 0.812, 0.2208], ["Mg", 0.4299, 0.1675, 0.6501], ["O", 0.5695, 0.1387, 0.6855], ["Mg", 0.2322, 0.6994, 0.8007], ["O", 0.34, 0.3618, 0.2359], ["B", 0.3607, 0.6505, 0.533], ["Mg", 0.8038, 0.1955, 0.5524], ["O", 0.3084, 0.5626, 0.6761], ["Mg", 0.1203, 0.2899, 0.3572], ["O", 0.9652, 0.748, 0.6801], ["O", 0.1408, 0.7178, 0.2928], ["O", 0.4289, 0.242, 0.3669], ["O", 0.7305, 0.7969, 0.6853], ["B", 0.5839, 0.8826, 0.557], ["O", 0.9034, 0.6621, 0.2722], ["O", 0.86, 0.0527, 0.4234], ["O", 0.8848, 0.155, 0.6123], ["Mg", 0.2309, 0.3488, 0.6927], ["B", 0.0038, 0.914, 0.5476], ["O", 0.4262, 0.8671, 0.2772], ["O", 0.6113, 0.5018, 0.5235], ["O", 0.957, 0.4575, 0.4395], ["Mg", 0.7893, 0.6824, 0.5332], ["Mg", 0.9553, 0.7979, 0.756], ["O", 0.7556, 0.3446, 0.4966], ["O", 0.7658, 0.744, 0.3875], ["O", 0.9671, 0.9512, 0.3083], ["O", 0.9321, 0.2486, 0.366], ["O", 0.3435, 0.0767, 0.2613], ["Mg", 0.9871, 0.5453, 0.7138], ["O", 0.4729, 0.1987, 0.7981], ["B", 0.9195, 0.5133, 0.8089], ["Mg", 0.1047, 0.9636, 0.6776], ["Mg", 0.6669, 0.2934, 0.7526], ["O", 0.342, 0.9569, 0.5542], ["B", 0.3092, 0.5672, 0.3502], ["O", 0.0877, 0.0428, 0.5233], ["O", 0.5469, 0.4479, 0.3152], ["Mg", 0.1413, 0.4553, 0.4533], ["O", 0.4451, 0.7868, 0.7107], ["O", 0.6044, 0.8536, 0.6052], ["Mg", 0.8432, 0.3674, 0.3667], ["Mg", 0.3702, 0.2417, 0.2962], ["O", 0.2216, 0.7497, 0.6014], ["O", 0.6747, 0.0045, 0.531], ["O", 0.8583, 0.3402, 0.7171], ["Mg", 0.4713, 0.5618, 0.273], ["Mg", 0.5565, 0.6571, 0.397], ["B", 0.021, 0.1861, 0.6279], ["O", 0.3703, 0.1393, 0.4607], ["O", 0.7627, 0.0209, 0.7052], ["O", 0.9453, 0.2894, 0.4979], ["O", 0.226, 0.4616, 0.3164], ["O", 0.7914, 0.2132, 0.2224], ["O", 0.671, 0.1149, 0.7857], ["O", 0.8468, 0.6518, 0.4555], ["O", 0.3562, 0.5579, 0.5684], ["O", 0.0383, 0.8067, 0.5471], ["O", 0.8092, 0.9234, 0.2161], ["O", 0.5357, 0.8147, 0.4177], ["B", 0.3119, 0.6727, 0.7055], ["O", 0.8756, 0.8703, 0.5707], ["Mg", 0.8758, 0.192, 0.7556], ["Mg", 0.46, 0.4524, 0.5761], ["O", 0.1741, 0.1002, 0.844], ["Mg", 0.7944, 0.2283, 0.8487], ["O", 0.4482, 0.6535, 0.3359], ["B", 0.5263, 0.4301, 0.6817], ["Mg", 0.8743, 0.8128, 0.2543], ["O", 0.7774, 0.3431, 0.2921], ["Mg", 0.2578, 0.975, 0.4156], ["Mg", 0.0256, 0.7086, 0.6152], ["O", 0.2576, 0.5821, 0.3962], ["B", 0.8595, 0.4568, 0.6097], ["O", 0.301, 0.5625, 0.81], ["B", 0.0021, 0.6586, 0.3039], ["O", 0.4439, 0.2604, 0.5802], ["Mg", 0.811, 0.9477, 0.6258], ["O", 0.2459, 0.6193, 0.5021], ["O", 0.9937, 0.5099, 0.6276], ["O", 0.7169, 0.1617, 0.4097], ["O", 0.2635, 0.9722, 0.6387], ["O", 0.1322, 0.319, 0.6247], ["B", 0.7827, 0.9094, 0.7207], ["O", 0.6727, 0.3897, 0.3832], ["Mg", 0.2902, 0.9143, 0.3083], ["O", 0.1727, 0.1726, 0.3196], ["Mg", 0.1152, 0.3891, 0.8084], ["Mg", 0.1963, 0.7778, 0.5208], ["Mg", 0.345, 0.772, 0.4296], ["Mg", 0.6812, 0.9245, 0.4639], ["O", 0.0277, 0.0733, 0.6469], ["Mg", 0.5352, 0.1553, 0.4001], ["B", 0.8613, 0.3398, 0.2544], ["O", 0.5509, 0.5373, 0.6445], ["O", 0.1792, 0.7918, 0.4471], ["Mg", 0.0426, 0.0966, 0.7912], ["O", 0.8554, 0.9126, 0.763], ["O", 0.1612, 0.9622, 0.3521], ["B", 0.5406, 0.3885, 0.3675], ["Mg", 0.2719, 0.0333, 0.7988], ["O", 0.0487, 0.5277, 0.8214], ["Mg", 0.019, 0.1478, 0.4767], ["B", 0.4429, 0.785, 0.2427], ["Mg", 0.6711, 0.4615, 0.4553], ["B", 0.8797, 0.3617, 0.4773], ["O", 0.7502, 0.791, 0.4766], ["Mg", 0.1724, 0.5691, 0.2645], ["O", 0.3943, 0.3155, 0.6857], ["B", 0.8311, 0.1503, 0.3976], ["Mg", 0.8289, 0.9298, 0.3584], ["O", 0.6432, 0.4492, 0.707], ["Mg", 0.0023, 0.651, 0.4186], ["Mg", 0.3121, 0.1098, 0.5328], ["O", 0.9503, 0.2075, 0.828], ["O", 0.6542, 0.6879, 0.2398], ["O", 0.766, 0.3167, 0.6003], ["O", 0.5124, 0.4631, 0.4111], ["O", 0.359, 0.6456, 0.2342], ["Mg", 0.7595, 0.6322, 0.6678], ["O", 0.5746, 0.8542, 0.2168], ["Mg", 0.5594, 0.9867, 0.7285], ["O", 0.7951, 0.3968, 0.8206], ["H", 0.3494, 0.3508, 0.1984], ["H", 0.2425, 0.3364, 0.2414], ["H", 0.8499, 0.2304, 0.1922], ["H", 0.3964, 0.0734, 0.2325], ["H", 0.4746, 0.2749, 0.817], ["H", 0.6102, 0.1467, 0.9248], ["H", 0.3959, 0.5806, 0.8093], ["H", 0.1768, 0.1247, 0.8795]]}, "structure_after_r2scan": {"lattice_angstrom": [[10.97, 0.0, 0.0], [-5.485, 9.5, 0.0], [0.0, 0.0, 25.912]], "sites_fractional": [["W", 0.2117, 0.6841, 0.0517], ["S", 0.8777, 0.3504, 0.9908], ["S", 0.8794, 0.3516, 0.1115], ["W", 0.3773, 0.0169, 0.0527], ["S", 0.0453, 0.684, 0.9909], ["S", 0.0451, 0.684, 0.1123], ["W", 0.2109, 0.1835, 0.0523], ["S", 0.8784, 0.8507, 0.991], ["S", 0.8791, 0.8501, 0.1119], ["W", 0.3777, 0.5181, 0.0519], ["S", 0.0453, 0.1834, 0.9911], ["S", 0.044, 0.1843, 0.1126], ["W", 0.5454, 0.8514, 0.0519], ["S", 0.2121, 0.518, 0.9908], ["S", 0.2105, 0.517, 0.1123], ["W", 0.5455, 0.3523, 0.0531], ["S", 0.2122, 0.0179, 0.9915], ["S", 0.2102, 0.0164, 0.1129], ["W", 0.7118, 0.684, 0.0516], ["S", 0.3785, 0.3508, 0.992], ["S", 0.3772, 0.3513, 0.1128], ["W", 0.8783, 0.0171, 0.0519], ["S", 0.5447, 0.6844, 0.9912], ["S", 0.5453, 0.6843, 0.1121], ["W", 0.7118, 0.1838, 0.0518], ["S", 0.3788, 0.8519, 0.9914], ["S", 0.3781, 0.85, 0.1127], ["W", 0.8784, 0.5179, 0.0515], ["S", 0.5431, 0.1856, 0.9936], ["S", 0.5455, 0.1839, 0.1133], ["W", 0.0452, 0.8505, 0.0515], ["S", 0.7106, 0.5167, 0.9914], ["S", 0.7134, 0.5192, 0.1129], ["W", 0.0454, 0.3509, 0.0512], ["S", 0.7122, 0.0173, 0.9913], ["S", 0.7124, 0.018, 0.1121], ["O", 0.6274, 0.1127, 0.8932], ["O", 0.3232, 0.8893, 0.8196], ["Mg", 0.1817, 0.5152, 0.6175], ["B", 0.2814, 0.8935, 0.5996], ["O", 0.6985, 0.9666, 0.3221], ["Mg", 0.7434, 0.5103, 0.3105], ["O", 0.8133, 0.551, 0.6001], ["O", 0.9206, 0.6113, 0.778], ["Mg", 0.5119, 0.8737, 0.3465], ["O", 0.9454, 0.5803, 0.3476], ["Mg", 0.3281, 0.2701, 0.4234], ["O", 0.4765, 0.7764, 0.5267], ["Mg", 0.6409, 0.3605, 0.5579], ["O", 0.9814, 0.4322, 0.2399], ["B", 0.098, 0.0317, 0.3274], ["O", 0.1212, 0.9788, 0.7531], ["O", 0.3891, 0.9406, 0.3783], ["Mg", 0.5072, 0.0406, 0.8334], ["O", 0.1583, 0.2843, 0.4326], ["O", 0.0955, 0.2658, 0.7493], ["O", 0.19, 0.6525, 0.7301], ["Mg", 0.7156, 0.0294, 0.2542], ["B", 0.7859, 0.7339, 0.4389], ["Mg", 0.52, 0.7002, 0.6624], ["Mg", 0.7646, 0.2057, 0.6632], ["B", 0.6704, 0.8148, 0.2191], ["Mg", 0.4284, 0.1635, 0.6497], ["O", 0.5694, 0.1354, 0.6846], ["Mg", 0.2239, 0.6902, 0.8072], ["O", 0.3328, 0.3612, 0.2363], ["B", 0.3577, 0.6444, 0.5327], ["Mg", 0.8001, 0.1908, 0.5539], ["O", 0.3071, 0.5601, 0.6788], ["Mg", 0.1071, 0.2884, 0.3559], ["O", 0.9644, 0.7448, 0.6818], ["O", 0.1365, 0.7195, 0.2903], ["O", 0.4347, 0.2405, 0.3658], ["O", 0.7273, 0.7903, 0.6881], ["B", 0.5814, 0.8761, 0.5594], ["O", 0.899, 0.6703, 0.2735], ["O", 0.8436, 0.0496, 0.4237], ["O", 0.8836, 0.1525, 0.6138], ["Mg", 0.2308, 0.3454, 0.6955], ["B", 0.9981, 0.9114, 0.5483], ["O", 0.4252, 0.8722, 0.2754], ["O", 0.6085, 0.5021, 0.5247], ["O", 0.9477, 0.4506, 0.4389], ["Mg", 0.7864, 0.6826, 0.5336], ["Mg", 0.9524, 0.7929, 0.758], ["O", 0.7471, 0.3413, 0.4964], ["O", 0.7551, 0.7397, 0.3876], ["O", 0.9624, 0.96, 0.3099], ["O", 0.9174, 0.2421, 0.3641], ["O", 0.337, 0.0773, 0.261], ["Mg", 0.986, 0.5425, 0.7163], ["O", 0.4652, 0.1877, 0.7999], ["B", 0.9105, 0.5055, 0.811], ["Mg", 0.1054, 0.9616, 0.6799], ["Mg", 0.6614, 0.2878, 0.7537], ["O", 0.3371, 0.9531, 0.5527], ["B", 0.2961, 0.561, 0.3483], ["O", 0.0805, 0.0392, 0.523], ["O", 0.539, 0.4508, 0.3154], ["Mg", 0.132, 0.4481, 0.4536], ["O", 0.4433, 0.7831, 0.7145], ["O", 0.5996, 0.8485, 0.6082], ["Mg", 0.8298, 0.3632, 0.3653], ["Mg", 0.3703, 0.2444, 0.2964], ["O", 0.2183, 0.7461, 0.6008], ["O", 0.6704, 0.9993, 0.5335], ["O", 0.8568, 0.3368, 0.7189], ["Mg", 0.4647, 0.563, 0.2718], ["Mg", 0.5443, 0.6489, 0.3957], ["B", 0.0191, 0.1814, 0.6301], ["O", 0.3583, 0.1292, 0.4585], ["O", 0.763, 0.0161, 0.7061], ["O", 0.9377, 0.2858, 0.4985], ["O", 0.2131, 0.4582, 0.3132], ["O", 0.782, 0.2125, 0.2224], ["O", 0.6651, 0.1069, 0.7857], ["O", 0.839, 0.6489, 0.4555], ["O", 0.3444, 0.5474, 0.5679], ["O", 0.0327, 0.8037, 0.5477], ["O", 0.8038, 0.9271, 0.2152], ["O", 0.5244, 0.8062, 0.418], ["B", 0.3104, 0.6682, 0.7097], ["O", 0.8709, 0.8684, 0.5721], ["Mg", 0.8751, 0.1875, 0.7563], ["Mg", 0.4549, 0.449, 0.577], ["O", 0.166, 0.0936, 0.8477], ["Mg", 0.7875, 0.2216, 0.8485], ["O", 0.4356, 0.6493, 0.3348], ["B", 0.5244, 0.425, 0.6819], ["Mg", 0.869, 0.8204, 0.2559], ["O", 0.7657, 0.3465, 0.2904], ["Mg", 0.2413, 0.9601, 0.416], ["Mg", 0.0241, 0.7079, 0.6165], ["O", 0.2439, 0.5707, 0.3948], ["B", 0.8592, 0.4559, 0.6109], ["O", 0.2926, 0.5545, 0.8201], ["B", 0.9986, 0.6615, 0.3032], ["O", 0.4418, 0.2571, 0.5799], ["Mg", 0.8076, 0.9447, 0.6285], ["O", 0.2481, 0.6198, 0.4996], ["O", 0.9926, 0.5082, 0.6297], ["O", 0.7037, 0.1621, 0.4076], ["O", 0.2608, 0.969, 0.638], ["O", 0.1304, 0.3147, 0.6279], ["B", 0.7811, 0.9042, 0.7229], ["O", 0.6756, 0.4073, 0.3824], ["Mg", 0.2846, 0.9136, 0.3077], ["O", 0.174, 0.177, 0.3219], ["Mg", 0.1091, 0.3825, 0.8121], ["Mg", 0.1889, 0.7719, 0.5211], ["Mg", 0.3314, 0.7586, 0.4297], ["Mg", 0.6668, 0.9141, 0.466], ["O", 0.0242, 0.0675, 0.6488], ["Mg", 0.5159, 0.139, 0.4034], ["B", 0.8495, 0.3425, 0.2529], ["O", 0.5484, 0.5332, 0.6453], ["O", 0.1661, 0.7801, 0.4476], ["Mg", 0.0395, 0.0918, 0.7934], ["O", 0.8541, 0.909, 0.7652], ["O", 0.1543, 0.9615, 0.3522], ["B", 0.5385, 0.3899, 0.3677], ["Mg", 0.2634, 0.0241, 0.8037], ["O", 0.0375, 0.5172, 0.8253], ["Mg", 0.007, 0.1402, 0.476], ["B", 0.4377, 0.7879, 0.2407], ["Mg", 0.6621, 0.4596, 0.456], ["B", 0.8706, 0.3568, 0.4773], ["O", 0.7496, 0.7936, 0.477], ["Mg", 0.1627, 0.5683, 0.2614], ["O", 0.3921, 0.3101, 0.6859], ["B", 0.8164, 0.1467, 0.3967], ["Mg", 0.8192, 0.928, 0.3599], ["O", 0.6416, 0.4434, 0.7069], ["Mg", 0.99, 0.6414, 0.4185], ["Mg", 0.3083, 0.1078, 0.5321], ["O", 0.9437, 0.1997, 0.8297], ["O", 0.6481, 0.6912, 0.2392], ["O", 0.7659, 0.316, 0.6005], ["O", 0.4986, 0.4556, 0.4117], ["O", 0.3525, 0.6483, 0.2326], ["Mg", 0.7576, 0.6286, 0.6689], ["O", 0.5683, 0.8557, 0.2134], ["Mg", 0.5628, 0.9841, 0.7267], ["O", 0.7841, 0.3892, 0.8214], ["H", 0.3406, 0.3478, 0.1993], ["H", 0.2358, 0.336, 0.2432], ["H", 0.8433, 0.2279, 0.1933], ["H", 0.3918, 0.0725, 0.2331], ["H", 0.4672, 0.2649, 0.8182], ["H", 0.6019, 0.1592, 0.9188], ["H", 0.3869, 0.5718, 0.8224], ["H", 0.1667, 0.1188, 0.883]]}, "definitions": "The barrier for holes is the channel's valence edge less the insulator's, and that for electrons is the insulator's conduction edge less the channel's. By our own rule, the glass's valence edge passes over one filled level for every 20 anions, which in oxides usually puts it 0.2 to 0.7 eV under the highest, and with nitrogen can put it further. Its conduction edge passes over up to as many empty levels that are spread over fewer than ten atoms.", "run_times": ["r²SCAN and HSE06 on the channel in our DFT code, 2 runs (3 to 12 atoms): 22 to 28 s each on 16 vCPUs (AMD EPYC, Intel Xeon).", "melt, quench and vibrations of the glass with PET-MAD, 6 runs (129 atoms): 2,353 to 2,825 s each on 4 vCPUs (AMD EPYC).", "r²SCAN relaxation of the glass in our DFT code, 6 runs (129 atoms): 136 to 597 s each on 16 vCPUs (AMD EPYC, Intel Xeon).", "levels of the glass in our DFT code, once with HSE06 and twice with dielectric-dependent PBE0, 6 runs (129 atoms): 251 to 660 s each on 16 vCPUs (Intel Xeon).", "melt and quench of the film with PET-MAD, 16 runs (156 atoms): 1,926 to 3,214 s each on 4 vCPUs (AMD EPYC).", "relaxation of the sheet on the film with PET-MAD and D3, 16 runs (192 atoms): 480 to 947 s each on 4 vCPUs (AMD EPYC, Intel Xeon).", "r²SCAN+rVV10 relaxation of the stack in our DFT code, 16 runs (192 atoms): 54 to 220 s each on 16 vCPUs (AMD EPYC, Intel Xeon)."]}